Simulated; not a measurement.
{"formula": "La4Sc", "space_group": "R-3m", "property": "a calculation that gave no result", "of": {"calculation": "a calculation of field gradients", "settings": {"element": "Sc", "spin_orbit": false}}, "method": {"name": "a calculation of field gradients, for the crystal as relaxed in r²SCAN", "program": "dft"}, "notes": ["The remaining notes are on the crystal's structure and ground state.", "r²SCAN can give a metal moments that are too large, or that the real one lacks, and can choose the wrong order."], "caution": "The crystal's structure or ground state is in some doubt; see the notes after the results.", "structure": {"cell": {"a": 3.699, "c": 44.699}, "sites": [["La", "6c", 0, 0, 0.2016], ["La", "6c", 0, 0, 0.3959], ["Sc", "3a", 0, 0, 0]], "relaxed_in": "r²SCAN", "starting_structure": "a calculated one from the Alexandria database"}, "ground_state": {"method": "r²SCAN", "program": "dft", "energy_above_hull_meV_per_atom": 38, "magnetic_order": "antiferromagnetic"}, "notes_on_the_results": {"notes": ["The electrons settled in another state when they were calculated again.", "The remaining notes are on the crystal's structure and ground state.", "Another structure of this formula, one from Alexandria in space group I4/mmm, lies 15 meV per atom below the crystal.", "In its magnetic order, a distortion strains the crystal by up to 0.8%, which is averaged out in the structure that is given."]}, "run_times": {"this_calculation": ["r²SCAN single point with electric field gradients, 2 runs (10 atoms, 640 k-points, spin-polarised): 5.5 to 8.9 min each on 16 vCPUs (Intel Xeon)."]}}